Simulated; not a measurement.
{"formula": "Cu7Au4Ge", "space_group": "P-1", "property": "Mössbauer parameters", "of": {"nucleus": "197Au"}, "method": {"name": "r²SCAN", "program": "dft", "known_error": "Those of linear gold(I) were 11 to 38% too small, and those of square-planar gold(III) up to 1.9 mm/s off, most of all where the measured one is near zero."}, "notes": ["Spin–orbit coupling is left out, which can move the gradients at and beside Au. In our tests it moved some heavy elements' by next to nothing, and Bi's in Bi₂Se₃ by over half."], "values": {"sites": {"Au1": {"isomer_shift_mm_per_s": null, "quadrupole_splitting_mm_per_s": 1.27, "Vzz_1e21_V_per_m2": 11.3, "asymmetry": 0.62, "Vzz_axis": "at 68° to its shortest bond (to Cu)"}, "Au2": {"isomer_shift_mm_per_s": null, "quadrupole_splitting_mm_per_s": 1.27, "Vzz_1e21_V_per_m2": 11.2, "asymmetry": 0.67, "Vzz_axis": "at 88° to its shortest bond (to Cu)"}}}, "structure": {"cell": {"a": 4.292, "b": 4.854, "c": 8.707, "alpha": 102.06, "beta": 98.47, "gamma": 97.06}, "sites": [["Cu", "1a", 0, 0, 0], ["Cu", "2i", 0.2243, 0.8622, 0.4745], ["Cu", "2i", 0.3308, 0.4293, 0.5951], ["Cu", "2i", 0.4704, 0.6622, 0.9005], ["Au", "2i", 0.0879, 0.2911, 0.2969], ["Au", "2i", 0.5005, 0.1139, 0.7836], ["Ge", "1c", 0, 0.5, 0]], "relaxed_in": "r²SCAN", "starting_structure": "a calculated one from the Alexandria database"}, "ground_state": {"method": "r²SCAN", "program": "dft", "energy_above_hull_meV_per_atom": 91, "magnetic_order": "none"}, "notes_on_the_results": {"notes": ["The parameters are for atoms at rest. Velocities are for the γ ray of 77.3 keV. The splitting has the sign of eQVzz, for the ground level's tabulated quadrupole moment Q of +547 mb (Stone, IAEA, INDC(NDS)-0833, 2021). A site's number counts its element's sites in the structure's order.", "At Au1 the isomer shift comes out as +1.89 mm/s.", "At Au2 the isomer shift comes out as +1.73 mm/s.", "By Löwdin's projections in the DFT code, Au1's d orbitals hold 9.74 electrons, and dxy + dx²−y² − (dxz + dyz)/2 − dz² is −0.02, with z along the axis of Vzz; Au2's d orbitals hold 9.75 electrons, and dxy + dx²−y² − (dxz + dyz)/2 − dz² is −0.02, with z along the axis of Vzz. These counts move charge from anions to cations, so they compare only between sites with like neighbours, and to about 0.03 electron. A positive imbalance makes Vzz more positive, but uneven p orbitals, which aren't counted, often outweigh it.", "The isomer shift is against a source in Pt, from the density at the nucleus by a straight line that is fitted to the measured shifts of 12 sites. It misses those by nearly a fifth of their range, so the shift isn't given as a value."]}, "run_times": {"this_property": ["r²SCAN single point with electric field gradients (12 atoms, 1,248 k-points): 73 s on 16 vCPUs (Intel Xeon).", "r²SCAN single point with electric field gradients on a coarser k-mesh as a check (12 atoms, 540 k-points): 21 s on 16 vCPUs (Intel Xeon).", "r²SCAN single point (12 atoms, 540 k-points): 82 s on 16 vCPUs (Intel Xeon).", "Together these used 47 vCPU-minutes."]}}